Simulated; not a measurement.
{"formula": "K3Cr2VTe6", "space_group": "C2/m", "property": "Bader charges", "method": {"name": "r²SCAN+rVV10, with Bader's analysis of the density", "program": "our DFT code", "known_error": "In our tests on over 100 crystals, our DFT code's and VASP's mean charges of an element differed by 0.01 e in the median, and by about 0.3 e at most, in perchlorates, where our DFT code's match a calculation with all the electrons."}, "notes": ["A Bader charge is not an oxidation state: in a salt it's usually smaller, and in an alloy it also counts how the atoms share the space.", "Our own script averages the atoms' charges, and gives any maximum of the density on a bond between two like atoms of a non-metal or metalloid to those atoms.", "Electrons between the atoms, as in an electride, count as an atom's unless the density has a maximum there.", "The values leave out spin–orbit coupling.", "The remaining notes are on the crystal's structure and ground state.", "r²SCAN+rVV10 can give a metal moments that are too large, or that the real one lacks, and can choose the wrong order."], "caution": "The crystal's structure or ground state is in some doubt; see the notes after the results.", "structure": {"cell": {"a": 7.17, "b": 12.241, "c": 8.294, "beta": 106.33}, "sites": [["K", "2a", 0, 0, 0], ["K", "4g", 0, 0.3346, 0], ["Cr", "4h", 0, 0.1667, 0.5], ["V", "2d", 0, 0.5, 0.5], ["Te", "4i", 0.2246, 0, 0.6849], ["Te", "8j", 0.2309, 0.3327, 0.6853]], "relaxed_in": "r²SCAN+rVV10", "starting_structure": "a calculated one from the Alexandria database"}, "values": {"mean_charges_e": {"K": 0.77, "Cr": 1.05, "V": 1.22, "Te": -0.94}, "mean_basin_volumes_Å3": {"K": 22.1, "Cr": 12.7, "V": 12.6, "Te": 40.9}}, "ground_state": {"method": "r²SCAN+rVV10", "program": "our DFT code", "energy_above_hull_meV_per_atom": 4, "magnetic_order": "ferromagnetic", "kind_of_order_is_decided_in_this_method": false}, "notes_on_the_results": {"notes": ["The remaining notes are on the crystal's structure and ground state.", "The magnetic order is undecided, since the lowest states are too close to rank with confidence.", "The ground state's Fermi level lies about 0.3 eV below a gap of about 0.5 eV, with 1 hole between them for every 12 atoms.", "Spin–orbit coupling takes the ground state's density of states at the Fermi level from 0.22 to 0.30 per eV per atom."]}, "run_times": {"this_property": ["Our DFT code, r²SCAN+rVV10 single point with Bader charges (12 atoms, 294 k-points, spin-polarised): 56 s on 16 vCPUs (AMD EPYC)."]}}